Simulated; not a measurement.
{"formula": "NaRe2O2Cl6", "space_group": "Immm", "property": "orbital make-up of the electronic states", "method": {"name": "r²SCAN+rVV10, with Löwdin's projections of the states", "program": "our DFT code", "known_error": "In our tests on 61 crystals, our DFT code and VASP agreed within 0.05 eV on a centre and 1 point on a share nine times in ten, but another choice of orbitals often changes a share by 10 to 60% of itself, and typically moves a centre by 0.1 eV, or by 0.3 for an early metal's d and 0.7 for a metal's p."}, "notes": ["Our DFT code projects the states on free atoms' orbitals, made orthogonal by Löwdin's method, and our own script averages over energy, so counts and shares are approximate.", "A shell's centre is the mean energy of the middle 80% of its filled states, over all its element's atoms, and its marks are the means around their 10% and 90% points. Its count includes its share of the bonds, so a formally empty shell has one too.", "What a shell has below the lowest energy that is counted, as in the 2s bands of N, O and F, is left out, so its count can be short.", "Energies are from the Fermi level, and states are counted down to −12 eV. A shell may have gaps between its marks, so its centre is a mean and needn't be a level. Weight in a distant band can pull a mark far out, and the centre too.", "Densities of states are of both spins, and are converged to about 5%, except beside narrow peaks and in dips. Those at the Fermi level are averaged over about 0.1 eV, so beside a steep edge they take in its tail.", "The rest of the states lies in shells that aren't named, such as most elements' outer s, or in no orbital, as between the atoms. Most metals' empty p shells aren't projected on, so their neighbours' counts and shares take in part of that weight.", "These states are calculated without spin–orbit coupling, which would split Re 5d."], "values": {"filled_shells": {"Re 5d": {"electrons_per_atom": 4.8, "centre_eV": -4.61, "lower_mark_eV": -7.7, "upper_mark_eV": -0.5}, "O 2p": {"electrons_per_atom": 4.7, "centre_eV": -5.84, "lower_mark_eV": -8.7, "upper_mark_eV": -3.1}, "Cl 3p": {"electrons_per_atom": 5.3, "centre_eV": -3.97, "lower_mark_eV": -6.6, "upper_mark_eV": -2.2}}, "states_at_the_fermi_level_per_eV_per_atom": 0.2, "mean_states_per_eV_per_atom_in_ranges_from_the_fermi_level": {"−1.5 to 0 eV": 0.18, "−0.3 to 0 eV": 0.25, "0 to 0.3 eV": 0.19, "0 to 1.5 eV": 0.3}, "shares_at_the_fermi_level_percent": {"Re 5d": 67, "O 2p": 16, "Cl 3p": 14, "the rest": 2}, "states_at_the_fermi_level_per_eV_per_atom_of_its_element": {"Re 5d": 0.74, "O 2p": 0.18, "Cl 3p": 0.052}}, "structure": {"cell": {"a": 3.709, "b": 9.716, "c": 12.05}, "sites": [["Na", "2a", 0, 0, 0], ["Re", "4h", 0, 0.1437, 0.5], ["O", "4g", 0, 0.3565, 0], ["Cl", "4i", 0, 0, 0.3407], ["Cl", "8l", 0, 0.3258, 0.3687]], "relaxed_in": "r²SCAN+rVV10", "starting_structure": "a calculated one from the Open Quantum Materials Database"}, "ground_state": {"method": "r²SCAN+rVV10", "program": "our DFT code", "energy_above_hull_meV_per_atom": 3, "magnetic_order": "none"}, "notes_on_the_results": {"notes": ["Within 1.5 eV of the Fermi level the density of states, per eV and atom and averaged over about 0.1 eV, is highest (0.77) at +0.75 eV. It stays above half of that from +0.58 to +0.88 eV. Unaveraged, it is under 0.002, as in a gap or a very light band, from about −1.83 to −1.18 eV."]}, "run_times": {"this_property": ["Our DFT code, r²SCAN+rVV10 single point with density of states (11 atoms, 10×10×10 k-mesh, 19×19×19 k-mesh for the density of states): 2.0 min on 16 vCPUs (Intel Xeon)."]}}